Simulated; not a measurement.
{"formula": "K2Yb2BiP", "space_group": "P4mm", "property": "relaxed structure and formation energy", "method": {"name": "r²SCAN+rVV10", "program": "dft", "known_error": "On compounds with a large volume per atom in our tests, it missed measured formation enthalpies by 0.06 eV per atom and volumes by 1.7% on average. Its competing phases and elements may have used any of our builds. Put on one zero, their energies agreed within 0.13 meV per atom in nine of ten, but about one magnetic run in fifty ended in another state."}, "notes": ["A learned potential took the relaxation's first steps, and DFT finished it. No distortion of lower symmetry was looked for, except any that an order of spins or orbitals brings, so the crystal may be unstable against one.", "The hull is built from a list of measured and predicted phases of these elements, in the same method. Most of those were relaxed by a learned potential and then loosely by DFT, which in a few left the potential's cell as it was.", "Without spin–orbit coupling, which lowers free atoms of Tl, Pb, Bi and Po, the cohesive energy is too high.", "A label such as K1 counts that element's sites, in the structure's order.", "The formation energy is relative to bcc K, fcc Yb, rhombohedral Bi and black P (measured enthalpies usually start from red P or else from white P, which lies higher).", "Our list of phases has no other structure of this formula, so none was compared.", "r²SCAN binds trivalent Yb too weakly, by about 0.6 eV for each Yb atom beyond its usual error, and divalent YbCl₂ by 0.4, in our tests against measurement.", "With spin–orbit coupling a gap in r²SCAN+rVV10 is usually too narrow, so it needn't be nearer the real one than the gap without."], "caution": "Some of these results are doubtful; see the notes after them.", "structure": {"cell": {"a": 5.062, "c": 8.076}, "sites": [["K", "1a", 0, 0, 0], ["K", "1b", 0.5, 0.5, 0.2552], ["Yb", "2c", 0.5, 0, 0.6554], ["Bi", "1a", 0, 0, 0.4217], ["P", "1b", 0.5, 0.5, 0.818]], "relaxed_in": "r²SCAN+rVV10", "before_relaxation": {"source": "a calculated one from the Open Quantum Materials Database", "space_group": "P4mm", "cell": {"a": 5.163, "c": 8.074}, "sites": [["K", "1a", 0, 0, 0], ["K", "1b", 0.5, 0.5, 0.2606], ["Yb", "2c", 0.5, 0, 0.6572], ["Bi", "1a", 0, 0, 0.4264], ["P", "1b", 0.5, 0.5, 0.8237]]}}, "values": {"formation_energy_eV_per_atom": -0.851, "energy_above_hull_meV_per_atom": 132, "cohesive_energy_eV_per_atom": 2.92, "band_gap_eV": 0.1, "gap_is_direct": true, "least_direct_gap_eV": 0.1, "density_g_per_cm3": 5.33, "volume_Å3_per_atom": 34.49, "magnetic_order": "none", "formation_energy_with_spin_orbit_eV_per_atom": -0.827, "band_gap_with_spin_orbit_eV": 0.0, "states_at_fermi_level_with_spin_orbit_per_eV_per_atom": null, "dimensions_of_bonding": 3, "is_polar": true, "nearest_neighbours_Å": {"Yb–P": 2.85, "Yb–Bi": 3.16, "K–Bi": 3.41, "K–P": 3.53}, "neighbours": {"K1": "1 Bi at 3.41 Å, 4 Yb at 3.76 Å, 4 P at 3.87 Å and 4 K at 4.13 Å", "K2": "1 P at 3.53 Å, 4 Bi at 3.82 Å, 4 Yb at 4.11 Å and 4 K at 4.13 Å", "Yb": "2 P at 2.85 Å (125° apart), 2 Bi at 3.16 Å, 4 Yb at 3.58 Å and 2 K at 3.76 Å", "Bi": "4 Yb at 3.16 Å and 5 K (1 at 3.41 and 4 at 3.82 Å)", "P": "4 Yb at 2.85 Å and 5 K (1 at 3.53 and 4 at 3.87 Å)"}, "lowest_mixture_of_other_formulas": [{"formula": "Yb4P3", "space_group": "I-43d", "share_of_atoms": 0.389, "formation_energy_eV_per_atom": -1.558, "structure_is_by_analogy": true}, {"formula": "K3Bi", "space_group": "P6_3/mmc", "share_of_atoms": 0.333, "formation_energy_eV_per_atom": -0.507, "structure_is_from": "the Materials Project"}, {"formula": "Yb4Bi3", "space_group": "I-43d", "share_of_atoms": 0.194, "formation_energy_eV_per_atom": -1.065, "structure_is_from": "the Materials Project"}, {"formula": "K", "share_of_atoms": 0.083}], "energy_above_that_mixture_meV_per_atom": 132}, "notes_on_the_results": {"notes": ["The values with spin–orbit coupling rest on a further run, with no atom moved. All the others leave it out. In our tests on four compounds of Pb, formation energies lay 0.12 eV per atom below measured enthalpies on average without the coupling, and 0.03 below with it. The states vary steeply with energy near the Fermi level, so their average can be far from the density at that level itself.", "With a gap as narrow as this crystal's, r²SCAN+rVV10 can put the wrong valley lowest, as it does in Ge.", "No moments survive from a start with parallel spins.", "The band gap is direct, at M. The valence bands are as high at a point near k = (0.33, 0, 0.5), to within 0.01 eV. r²SCAN puts ytterbium's filled 4f states too high, so the real gap may be much wider than r²SCAN's. Here k is in the reciprocal axes of the conventional cell.", "With spin–orbit coupling it has no gap, as the valence and conduction bands touch."]}, "run_times": {"relaxation_and_ground_state": ["The learned potential PET-MAD, first guess at the structure, which DFT may not use (6 atoms): 10 s on 4 vCPUs (AMD EPYC).", "r²SCAN+rVV10 single point, 5 runs (6 atoms): from 9 s (75 k-points, light settings) to 18 s (192 k-points) on 4 vCPUs (Intel Xeon), summing to 66 s.", "r²SCAN+rVV10 relaxation (6 atoms, 96 k-points, 6 steps): 29 s on 4 vCPUs (Intel Xeon).", "r²SCAN+rVV10 single point (6 atoms, 75 k-points, spin-polarised, light settings): 25 s on 4 vCPUs (Intel Xeon).", "r²SCAN+rVV10 single point with band energies, 2 runs (6 atoms, 100 k-points): 17 s (bands at 20 k-points) and 25 s (bands at 73 k-points) on 4 vCPUs (Intel Xeon).", "r²SCAN+rVV10+SOC single point with band energies (6 atoms, 75 k-points, bands at 12 k-points): 14 s on 16 vCPUs (Intel Xeon).", "r²SCAN+rVV10+SOC single point with density of states (6 atoms, 108 k-points, 864-point k-mesh for the density of states): 38 s on 16 vCPUs (Intel Xeon).", "Together these used 25 vCPU-minutes."]}}